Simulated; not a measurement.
{"formula": "ScZrTaO6", "space_group": "P4_2nm", "property": "electronic permittivity and Born charges", "method": {"name": "HSE06 perturbation theory, with the ions held, on the structure from r²SCAN", "program": "dft", "known_error": "In our tests of HSE06 on 19 crystals without moments, the electronic permittivity was typically 2% from the measured one, and at worst 35% too low."}, "notes": ["The indices and the reflectance, at normal incidence, hold well below the gap and above the vibrations, and the polarisability is by Clausius and Mossotti's relation. A single permittivity is a mean over directions, and the single index and the reflectance follow from the mean electronic permittivity. The principal indices are listed lowest first, and the birefringence is their spread.", "Tensors have x along a and y in the plane of a and b, and a Born tensor is that of the atom at its site's listed position, with a row for each direction of the field. An element's sites are numbered in the structure's order.", "The structure's stability wasn't tested in HSE06.", "The values leave out spin–orbit coupling.", "The remaining notes are on the crystal's structure and ground state.", "In a wide-gap oxide of Ti, V, Nb, Ta, Mo or W, the gap in r²SCAN is typically 0 to 15% below the measured edge of absorption, by our tests."], "structure": {"cell": {"a": 4.799, "c": 9.518}, "sites": [["Sc", "2a", 0, 0, 0], ["Zr", "2a", 0, 0, 0.333], ["Ta", "2a", 0, 0, 0.6671], ["O", "4c", 0.1907, 0.1907, 0.5089], ["O", "4c", 0.1918, 0.1918, 0.8252], ["O", "4c", 0.205, 0.205, 0.1688]], "relaxed_in": "r²SCAN", "starting_structure": "a calculated one from the Alexandria database"}, "values": {"electronic_permittivity": 4.4, "refractive_index": 2.1, "principal_refractive_indices": [2.061, 2.061, 2.171], "birefringence": 0.111, "reflectance_below_the_gap": 0.126, "electronic_polarisability_Å3_per_formula_unit": 13.9, "electronic_permittivity_tensor": [[4.25, 0, 0], [0, 4.25, 0], [0, 0, 4.71]], "born_charges_e": [{"site": "Sc", "mean": 4.21, "tensor": [[4.02, -0.49, 0], [-0.49, 4.02, 0], [0, 0, 4.58]]}, {"site": "Zr", "mean": 5.75, "tensor": [[5.47, -0.63, 0], [-0.63, 5.47, 0], [0, 0, 6.29]]}, {"site": "Ta", "mean": 6.93, "tensor": [[6.6, -0.77, 0], [-0.77, 6.6, 0], [0, 0, 7.58]]}, {"site": "O1", "mean": -2.76, "tensor": [[-2.37, -1.07, 0.28], [-1.07, -2.37, 0.28], [0.26, 0.26, -3.54]]}, {"site": "O2", "mean": -2.84, "tensor": [[-2.72, -1.38, -0.51], [-1.38, -2.72, -0.51], [-0.43, -0.43, -3.07]]}, {"site": "O3", "mean": -2.84, "tensor": [[-2.96, -1.64, 0.28], [-1.64, -2.96, 0.28], [0.25, 0.25, -2.62]]}]}, "ground_state": {"method": "r²SCAN", "program": "dft", "energy_above_hull_meV_per_atom": 37, "magnetic_order": "none"}, "run_times": {"this_property": ["HSE06 single point (18 atoms, 18 k-points): 24 s on 16 vCPUs (Intel Xeon).", "HSE06 DFPT permittivity and Born charges with their ground state (18 atoms, 18 k-points, further k-points of its own for the field's response): 81 s on 16 vCPUs (Intel Xeon).", "Together these used 28 vCPU-minutes."]}}